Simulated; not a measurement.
{"material": "Al2CuMg", "space_group": "Cmcm (63)", "method": "Plane-wave PAW DFT in our DFT code, on a perfect, fully ordered crystal, which may really be disordered, or stable only at another pressure or temperature. The main method, r²SCAN, relaxed it at 0 K within its space group, and searched its primitive cell for a lower electronic or magnetic state. Its Fermi surface is in r²SCAN, PBEsol, LAK (the meta-GGA of Lebeda, Aschebrock and Kümmel) and HSE06, all from that structure and any moments, with no further search. Spin–orbit coupling is left out unless it's named. The interpolated bands were cut into sheets at a row of energies, for a thermal mean at 295 K, and Chambers's formula was summed over the electrons' semiclassical orbits on them, without magnetic breakdown. Except in any section on phonons, the scattering isn't calculated. Every state is assumed to have either the same mean free path λ or the same relaxation time, whose size then cancels from the weak-field Hall coefficient. In r²SCAN, PBEsol, LAK and HSE06 the sheets are the program's coarser ones, since the run with the usual ones failed. The Hall tensors for assumed scattering in r²SCAN, PBEsol, LAK and HSE06, at 295 K, and any bands' parts of them, come instead from further runs, in which our own code summed the weak-field limit of Chambers's formula over the sheets' triangles, with no orbits. Those sheets were cut at the usual accuracy, though in r²SCAN, PBEsol, LAK and HSE06 without the program's optional refinement.", "definitions": "The Hall tensor R is that of E = (R B) × J, and is negative for electrons. Its mean is a third of its trace. The Hall density is 1/|eR|, from that mean, and counts the carriers only for a single round pocket. ρλ is the resistivity times an equal path, and its mean is that of the mean conductivity. The Hall mobility is the size of the mean R over the mean resistivity, so in an anisotropic metal it mixes directions. It's left out where the anisotropy is extreme, or puts it above the mobility for every choice of axes. The ballistic conductance is per area of the named plane. x lies along a, y in the plane of a and b, and z at right angles to both.", "tests": "Our tests, as shares of a Hall tensor's largest component (or of 0.5e-10 m³/C, if that is more), for assumed scattering: in the main method, finer meshes and sheets moved about 4,000 metals' tensors at 0 K by a median 0.3%, about one in 100 by over 10%, and the worst by 56%. Our own sum over the triangles stands in for the orbits where the usual sheets failed, where ρλ differs over tenfold between directions, or where the tensors at 0 and 295 K lie very far apart. In PBEsol, VASP with BoltzTraP2 repeated 131 cells of up to 8 atoms within a median 2.5% for equal paths and 5% for equal times, though a tenth were over about 20% off, and the worst 73%. The finer settings moved the mean transverse magnetoresistance at 100 T nm by a median 0.3% of itself and up to 20%, where it's over 0.001%. HSE06's k-mesh is twice as coarse as the others', and neither it nor the phonons' meshes were tested.", "lab_check": "Our Hall coefficients missed their lab check, which was fixed beforehand for equal paths. In 15 nonmagnetic compounds at room temperature, two of them silicides and none an aluminide, the main method's differed from the measured ones by a median 59%, with one sign wrong, and 5 of 14 elements' signs were wrong too. For equal times the compounds' differed by 57%, with no sign wrong. With the phonons' own scattering they differed by 39%, with no sign wrong, in the 14 that gave a value. Most of the measurements are of films or were read off figures, and three doubtful ones were left out. Other studies of three of our worst misses, which we looked for only afterwards, differ from those used by up to tenfold and lie nearer to ours, so these figures may overstate our errors up to twofold.", "doubts": ["Some of these results are doubtful; see the notes after them."], "with_the_phonons'_scattering": "Its phonons weren't calculated, so its stability is unchecked too.", "Hall_coefficient_at_295_K_for_assumed_scattering_1e-10_m3_C": {"r²SCAN": {"equal_mean_free_paths": {"field along a": 2.82, "field along b": 3.51, "field along c": 2.7, "mean": 3.01}, "equal_relaxation_times": {"field along a": 1.23, "field along b": 1.92, "field along c": 2.33, "mean": 1.82}}, "PBEsol": {"equal_mean_free_paths": {"field along a": 2.79, "field along b": 3.4, "field along c": 2.64, "mean": 2.94}, "equal_relaxation_times": {"field along a": 1.08, "field along b": 1.69, "field along c": 2.2, "mean": 1.66}}, "LAK": {"equal_mean_free_paths": {"field along a": 2.82, "field along b": 3.56, "field along c": 2.7, "mean": 3.03}, "equal_relaxation_times": {"field along a": 1.26, "field along b": 1.95, "field along c": 2.35, "mean": 1.85}}, "HSE06": {"equal_mean_free_paths": {"field along a": 2.54, "field along b": 3.4, "field along c": 2.71, "mean": 2.88}, "equal_relaxation_times": {"field along a": 0.992, "field along b": 1.74, "field along c": 2.35, "mean": 1.7}}}, "its_mean_for_equal_paths": {"sign": "All 4 methods with a value have it positive, though they share that assumption.", "range_across_methods_1e-10_m3_C": 0.15, "as_percent_of_their_mean_size": 5.1}, "from_that_mean": {"r²SCAN": {"sign": "as of holes", "Hall_density_1e22_per_cm3": 2.07, "Hall_density_per_atom": 0.337, "Hall_mobility_for_each_nm_of_path_cm2_V_s": 2.48}, "PBEsol": {"sign": "as of holes", "Hall_density_1e22_per_cm3": 2.12, "Hall_density_per_atom": 0.344, "Hall_mobility_for_each_nm_of_path_cm2_V_s": 2.44}, "LAK": {"sign": "as of holes", "Hall_density_1e22_per_cm3": 2.06, "Hall_density_per_atom": 0.334, "Hall_mobility_for_each_nm_of_path_cm2_V_s": 2.49}, "HSE06": {"sign": "as of holes", "Hall_density_1e22_per_cm3": 2.17, "Hall_density_per_atom": 0.351, "Hall_mobility_for_each_nm_of_path_cm2_V_s": 2.36}}, "by_band_in_r²SCAN_for_equal_paths": {"about": "The bands near the Fermi level, upwards in energy, but for those with next to no part. Two that a screw axis sticks together on a face of the zone count as one.", "bands": [{"percent_of_the_conductivity": 16.1, "part_of_the_mean_Hall_coefficient_1e-10_m3_C": 1.52}, {"percent_of_the_conductivity": 83.9, "part_of_the_mean_Hall_coefficient_1e-10_m3_C": 1.48}]}, "magnetoresistance": {"about": "The rise of the resistivity in a field, in % and to no finer than 0.001, for equal paths. It depends only on the field times the path. A mean is over fields and currents along x, y and z. These values have no lab check.", "transverse_mean": {"r²SCAN": {"100 T nm": 1.9, "1000 T nm": 36.0}, "PBEsol": {"100 T nm": 2.1, "1000 T nm": 38.0}, "LAK": {"100 T nm": 1.8, "1000 T nm": 35.0}, "HSE06": {"100 T nm": 2.0, "1000 T nm": 36.0}}, "longitudinal_mean": {"r²SCAN": {"100 T nm": 0.99, "1000 T nm": 18.0}, "PBEsol": {"100 T nm": 1.2, "1000 T nm": 20.0}, "LAK": {"100 T nm": 0.96, "1000 T nm": 18.0}, "HSE06": {"100 T nm": 1.0, "1000 T nm": 17.0}}, "in_r²SCAN_at_100_T_nm": {"field along x": {"current along x": 0.87, "current along y": 2.4, "current along z": 1.7}, "field along y": {"current along x": 1.5, "current along y": 1.3, "current along z": 2.2}, "field along z": {"current along x": 1.1, "current along y": 2.4, "current along z": 0.84}}}, "Fermi_surface": {"r²SCAN": {"rho_lambda_1e-16_ohm_m2": {"along a": 11.3, "along b": 16.1, "along c": 10.3, "mean": 12.1}, "mean_speed_1e5_m_s": 10.6, "ballistic_conductance_1e15_S_m2": {"(001)": 0.672, "(100)": 0.62, "(010)": 0.489, "(110)": 0.616, "(101)": 0.669, "(011)": 0.643, "(111)": 0.652}}, "PBEsol": {"rho_lambda_1e-16_ohm_m2": {"along a": 11.1, "along b": 15.9, "along c": 10.4, "mean": 12.0}, "mean_speed_1e5_m_s": 10.3, "ballistic_conductance_1e15_S_m2": {"(001)": 0.674, "(100)": 0.627, "(010)": 0.497, "(110)": 0.625, "(101)": 0.676, "(011)": 0.647, "(111)": 0.659}}, "LAK": {"rho_lambda_1e-16_ohm_m2": {"along a": 11.2, "along b": 16.3, "along c": 10.4, "mean": 12.2}, "mean_speed_1e5_m_s": 10.6, "ballistic_conductance_1e15_S_m2": {"(001)": 0.669, "(100)": 0.62, "(010)": 0.484, "(110)": 0.616, "(101)": 0.668, "(011)": 0.639, "(111)": 0.652}}, "HSE06": {"rho_lambda_1e-16_ohm_m2": {"along a": 11.2, "along b": 16.0, "along c": 10.7, "mean": 12.2}, "mean_speed_1e5_m_s": 11.7, "ballistic_conductance_1e15_S_m2": {"(001)": 0.66, "(100)": 0.623, "(010)": 0.492, "(110)": 0.62, "(101)": 0.668, "(011)": 0.635, "(111)": 0.651}}}, "at_0_K": {"Hall_coefficient_1e-10_m3_C": {"r²SCAN": {"equal_mean_free_paths": {"field along a": 2.97, "field along b": 3.61, "field along c": 2.71, "mean": 3.1}, "equal_relaxation_times": {"field along a": 1.29, "field along b": 1.93, "field along c": 2.33, "mean": 1.85}}}, "largest_change_of_a_component_with_finer_meshes_and_sheets_in_r²SCAN": {"equal_mean_free_paths": {"1e-10_m3_C": 0.009, "percent_of_the_largest_component": 0.3}, "equal_relaxation_times": {"1e-10_m3_C": 0.006, "percent_of_the_largest_component": 0.2}}}, "copper_calculated_likewise": {"Hall_coefficient_at_295_K_1e-10_m3_C": {"with_the_phonons'_scattering": {"r²SCAN": -0.399, "PBEsol": -0.389, "RPBE": -0.477}, "equal_mean_free_paths": {"r²SCAN": -0.357, "PBEsol": -0.358, "LAK": -0.35, "HSE06": -0.375}, "equal_relaxation_times": {"r²SCAN": -0.452, "PBEsol": -0.453, "LAK": -0.444, "HSE06": -0.472}}, "transverse_magnetoresistance_at_100_T_nm_percent": {"r²SCAN": 0.027, "PBEsol": 0.027, "LAK": 0.027, "HSE06": 0.028}}, "structure_in_r²SCAN": {"conventional_cell": {"lengths_A": [3.98, 9.2258, 7.0678], "angles_deg": [90.0, 90.0, 90.0]}, "primitive_vectors_A": [[1.99, -4.6129, 0.0], [1.99, 4.6129, 0.0], [0.0, 0.0, 7.0678]], "fractional_sites": [["Mg", 0.9351, 0.0649, 0.25], ["Mg", 0.0649, 0.9351, 0.75], ["Al", 0.6455, 0.3545, 0.4446], ["Al", 0.6455, 0.3545, 0.0554], ["Al", 0.3545, 0.6455, 0.5554], ["Al", 0.3545, 0.6455, 0.9446], ["Cu", 0.2199, 0.7801, 0.25], ["Cu", 0.7801, 0.2199, 0.75]]}, "notes_on_the_results": {"doubts": ["In HSE06 the program warned of a possible lower state, with a gap or unpaired spins, though true metals can get that warning too. None was searched for."]}, "run_times": ["r²SCAN relaxation of the crystal, with a search for lower electronic states, in our DFT code (8 atoms): 129 s on 32 vCPUs (AMD EPYC).", "r²SCAN Fermi sheets at 295 K, with their orbits in a magnetic field, in our DFT code, in which at least one calculation stopped for want of memory: 60 s on 16 vCPUs (Intel Xeon).", "r²SCAN Fermi sheets at 295 K, with their orbits in a magnetic field, in our DFT code (8 atoms): 30 s on 16 vCPUs (AMD EPYC).", "r²SCAN Fermi sheets at 0 K, with their orbits in a magnetic field, in our DFT code, 2 runs (8 atoms): 28 to 66 s each on 16 vCPUs (AMD EPYC).", "PBEsol Fermi sheets at 295 K, with their orbits in a magnetic field, in our DFT code, in which at least one calculation stopped for want of memory: 35 s on 16 vCPUs (AMD EPYC 9R45).", "PBEsol Fermi sheets at 295 K, with their orbits in a magnetic field, in our DFT code (8 atoms): 25 s on 16 vCPUs (AMD EPYC 9R45).", "LAK Fermi sheets at 295 K, with their orbits in a magnetic field, in our DFT code, in which at least one calculation stopped for want of memory: 53 s on 16 vCPUs (AMD EPYC).", "LAK Fermi sheets at 295 K, with their orbits in a magnetic field, in our DFT code (8 atoms): 54 s on 16 vCPUs (AMD EPYC 9755).", "HSE06 Fermi sheets at 295 K, with their orbits in a magnetic field, in our DFT code, in which at least one calculation stopped for want of memory: 68 s on 16 vCPUs (AMD EPYC).", "HSE06 Fermi sheets at 295 K, with their orbits in a magnetic field, in our DFT code (8 atoms): 123 s on 16 vCPUs (Intel Xeon).", "r²SCAN Fermi sheets at 295 K, for the sum over their triangles, in our DFT code (8 atoms): 57 s on 16 vCPUs (Intel Xeon).", "PBEsol Fermi sheets at 295 K, for the sum over their triangles, in our DFT code (8 atoms): 24 s on 16 vCPUs (AMD EPYC).", "LAK Fermi sheets at 295 K, for the sum over their triangles, in our DFT code (8 atoms): 25 s on 16 vCPUs (AMD EPYC).", "HSE06 Fermi sheets at 295 K, for the sum over their triangles, in our DFT code (8 atoms): 72 s on 16 vCPUs (AMD EPYC)."]}